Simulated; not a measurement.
{"formula": "Ag3MoBr6Cl2", "space_group": "C2/m", "property": "Bader charges", "method": {"name": "r²SCAN+U+rVV10 (U = 2.7 eV on Mo), with Bader's analysis of the density", "program": "our DFT code", "known_error": "In our tests on over 100 crystals, our DFT code's and VASP's mean charges of an element differed by 0.01 e in the median, and by about 0.3 e at most, in perchlorates, where our DFT code's match a calculation with all the electrons."}, "notes": ["A Bader charge is not an oxidation state: in a salt it's usually smaller, and in an alloy it also counts how the atoms share the space.", "Our own script averages the atoms' charges, and gives any maximum of the density on a bond between two like atoms of a non-metal or metalloid to those atoms.", "Electrons between the atoms, as in an electride, count as an atom's unless the density has a maximum there.", "The remaining notes are on the crystal's structure and ground state.", "r²SCAN+U+rVV10 can choose the wrong magnetic order, or give one to a crystal that really has none."], "caution": "The crystal's structure or ground state is in some doubt; see the notes after the results.", "values": {"mean_charges_e": {"Ag": 0.69, "Mo": 1.56, "Br": -0.44, "Cl": -0.48}, "mean_basin_volumes_Å3": {"Ag": 18.0, "Mo": 14.9, "Br": 31.5, "Cl": 27.0}}, "structure": {"cell": {"a": 13.482, "b": 7.608, "c": 6.158, "beta": 99.06}, "sites": [["Ag", "2a", 0, 0, 0], ["Ag", "4f", 0.25, 0.25, 0.5], ["Mo", "2d", 0, 0.5, 0.5], ["Br", "4i", 0.363, 0, 0.7535], ["Br", "8j", 0.0957, 0.2543, 0.7471], ["Cl", "4i", 0.1614, 0, 0.261]], "relaxed_in": "r²SCAN+U+rVV10 (U = 2.7 eV on Mo)", "starting_structure": "a calculated one from the Alexandria database"}, "ground_state": {"method": "r²SCAN+U+rVV10", "program": "our DFT code", "energy_above_hull_meV_per_atom": 69, "magnetic_order": "ferromagnetic"}, "notes_on_the_results": {"notes": ["The remaining notes are on the crystal's structure and ground state.", "The crystal comes out as a metal with its U, which suits insulators: a U favours moments, and an order of charges or orbitals that would open a gap can be missed."]}, "run_times": {"this_property": ["Our DFT code, r²SCAN+U+rVV10 single point with Bader charges (12 atoms, 320 k-points, spin-polarised): 96 s on 16 vCPUs (Intel Xeon)."]}}